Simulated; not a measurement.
{"property": "adsorption energy", "adsorbate": "SF4", "adsorbate_name": "sulfur tetrafluoride", "adsorbate_formula": "F4S", "surface": "bare Mo(110)", "series": ["Adsorption of fluorinating gases on bare Mo(110), changing the gas", "Adsorption of compounds of S on bare Mo(110), changing the ligands", "Adsorption of the compounds MF4 on bare Mo(110), changing the central atom M", "Adsorption of SF4 on the close-packed faces of bare metals, changing the metal", "Adsorption of SF4 on the metals, nitrides and oxides that meet in selective deposition, changing the surface"], "definition": "The energy of the slab with one adsorbate, less those of the relaxed clean slab and the free adsorbate, so that a negative one means binding. It has no zero-point, thermal or spin–orbit term.", "method": "Plane-wave PAW DFT, with a dipole correction and Gaussian smearing of 0.2 eV, extrapolated to none. r²SCAN+rVV10 relaxed the slabs at a cutoff of 570 eV with a Γ-centred 3×3 mesh. rev-vdW-DF2 and vdW-DF2 each relaxed the lowest structure and its references again, with no search of its own (so a looser form may be lower in it) and with the slab scaled to its own lattice, at 510 eV (570 for vdW-DF2). The free adsorbate is in a box, at Γ with 0.01 eV of smearing. The DFT code's cutoffs are the middle of a smooth edge, and its single points have its search for lower electronic states. The slab's runs have no spin.", "slab": "The slab was cut from the bulk crystal, with 4 atomic layers. The lowest 2 are held at the bulk's places. Its cell has 64 Mo, and one adsorbate on one side, which is 0.89 per nm².", "search": "The learned potential PET-MAD with D3 and another learned potential proposed poses from 208 starts and 48 further moves. DFT took a few steps in 13 trials, and went on to relax 6. The search was for the whole molecule, and didn't look for its reactions, whose products may lie much lower. Starts were put in contact, so a barrier may lie between the gas and a structure here.", "known_errors": "Against 16 measured energies of NH₃ and small organic molecules on Cu, Ag, Au and Pt, r²SCAN+rVV10 failed our check. It missed them by 0.22 eV on average (31% of their mean), always binding too strongly, and changes between like cases by 0.22 eV (42%). The other methods' errors in the energies were 11% in rev-vdW-DF2, 34% in vdW-DF2 and 55% in RPBE (4 cases). None of those adsorbates had F. Against the RPA on its own structures, on Cu, Ru, Mo and TiN, r²SCAN+rVV10 bound molecules more strongly by 0.42 eV on average (44%, in 38 cases), and atoms and radicals by 0.45 eV (12%, in 17). rev-vdW-DF2 did so by 21% and 13%. In 70 random cases, two searches that were at least as thorough as this one differed by over 0.05 eV in five (by up to 1.2 eV, or about 50%), and in a sixth only one of them found a minimum with the molecule whole. So a lower structure is missed in a few per cent or more. In 25 cases, 1.3 to 2 times the area moved the energy by 0.02 eV on average (1%), and 0.19 at most. On ten metallic faces two more held layers moved CO's and O's energies by 0.06 eV on average (2%), and by 0.13 at most.", "adsorption_energy_eV": {"r²SCAN+rVV10": -0.4, "rev-vdW-DF2": null, "vdW-DF2": null}, "why_null": {"rev-vdW-DF2": "It didn't keep this form in that functional. It is split into S (bonded to the surface's Mo) and 4 × F (bonded to the surface's Mo). Within the adsorbate 4 S–F bonds opened.", "vdW-DF2": "It didn't keep this form in that functional. It is split into S (bonded to the surface's Mo) and 4 × F (bonded to the surface's Mo). Within the adsorbate 4 S–F bonds opened."}, "lower_product_from_another_start": {"about": "So in r²SCAN+rVV10 the whole adsorbate is at best metastable. The barrier to this wasn't calculated and may be high, and other products may lie lower.", "binding": "It is split into S (bonded to the surface's Mo) and 4 × F (bonded to the surface's Mo). Within the adsorbate 4 S–F bonds opened.", "energy_from_the_same_zero_eV": {"r²SCAN+rVV10": -12.3, "rev-vdW-DF2": -11.19, "vdW-DF2": -11.52}}, "in_r²SCAN+rVV10": {"geometry": {"about": "A bond here is a distance within 0.4 Å of the sum of two covalent radii, or 0.3 Å with H.", "binding": "1 of its F is bonded to 1 Mo of the surface.", "bonds_to_the_surface": {"adsorbate F (which had bonds to 1 S) to surface Mo": {"ang": [2.35], "bond_index_ICOBI": [0.14]}}, "height_of_its_lowest_F_over_the_outermost_Mo_ang": 2.42, "its_most_changed_bonds_free_and_adsorbed_ang": {"S–F": [[1.663, 1.784], [1.662, 1.623], [1.562, 1.554], [1.562, 1.554]]}, "largest_move_in_the_slab_but_for_H_ang": {"Mo": 0.08}, "shortest_distance_to_its_periodic_images_ang": 8.84}, "parts_of_the_energy_eV": {"straining_the_slab": 0.04, "straining_the_adsorbate": 0.12, "joining_the_two_in_those_shapes": -0.56}, "rVV10's_term_within_the_whole_eV": -0.25, "bader_charges_e": {"net_on_the_adsorbate's_atoms": -0.08, "at_its_closest_bonds_before_and_after": {"adsorbate F (which had bonds to 1 S)": [-0.66, -0.68], "surface Mo": [-0.07, 0.13]}}, "dipole_of_the_free_adsorbate_debye": 0.59, "work_function_clean_and_covered_eV": [4.74, 3.98], "d_band_centre_of_the_clean_site_from_the_fermi_level_eV": {"Mo": -0.22}, "vibrations": {"about": "Harmonic and unscaled. The slab is fixed but for atoms bonded to the adsorbate (unless 6.5 or more times as heavy as their partner), so some modes are partly the slab's. The zero-point change is with all of it fixed. The adsorbed list has only modes with over 12% of their kinetic energy on the adsorbate. Modes against the surface are rough, and those under 100 cm⁻¹ aren't listed.", "free_per_cm": [860, 828, 718, 537, 518, 509, 451, 339, 217], "adsorbed_per_cm": [822, 782, 695, 513, 460, 422, 392, 304, 232, 107], "change_of_zero_point_energy_on_adsorption_eV": 0.0}, "structure": {"about": "In Å, from the slab's nearest atom, with z along the outward normal.", "cell_ang": [[10.891, 0.0, 0.0], [-3.63, 10.268, 0.0], [0.0, 0.0, 28.0]], "adsorbate": ["S 0.34 0.71 3.86", "F -0.35 1.96 3.25", "F 1.78 0.85 3.29", "F -0.07 -0.14 2.34", "F 0.78 1.59 5.15"], "nearest_atoms_of_the_slab": ["Mo 0.00 0.00 0.00", "Mo -0.91 2.58 -0.09", "Mo 0.91 -2.58 -0.09", "Mo -2.74 0.00 -0.09", "Mo 2.74 0.00 -0.09", "Mo 1.83 2.58 -0.08", "Mo -1.82 -2.58 -0.08", "Mo 4.54 2.57 -0.07", "Mo -3.63 2.57 -0.08", "Mo -0.91 -1.28 -2.21"]}}, "orbital_levels_from_the_vacuum_eV": {"about": "An empty level within 1.2 eV of the vacuum is left out.", "r²SCAN+rVV10": {"free_adsorbate": {"highest_filled": -8.72, "lowest_empty": -3.04}}}, "runs_below": "They are those on the slab with its adsorbate, and any that ran out of memory. The references' had like inputs, and are left out with their warnings. The first steps were stopped after six on purpose, which the DFT code can call a failure.", "run_times": ["relaxations with a learned potential, and not DFT (69 atoms): 53 s on one shared H100.", "search for poses with the learned potential PET-MAD-S 1.6.0 and D3 (69 atoms): 863 s on 16 vCPUs (AMD EPYC).", "r²SCAN+rVV10 first steps from several poses in the DFT code, 4 runs (69 atoms): 694 to 1,552 s each on 8 vCPUs (AMD EPYC, Intel Xeon).", "r²SCAN+rVV10 relaxation, 5 runs (69 atoms): 128 to 1,114 s each on 8 vCPUs (AMD EPYC).", "r²SCAN+rVV10 forces at displaced structures, for vibrations, in the DFT code (69 atoms): 4,700 s on 8 vCPUs (AMD EPYC).", "run in the DFT code that needed more memory, 2 runs: 310 to 874 s each on 8 vCPUs (AMD EPYC, Intel Xeon).", "r²SCAN+rVV10 single point (69 atoms): 357 s on 16 vCPUs (AMD EPYC).", "r²SCAN+rVV10 single point, 2 runs (69 atoms): 867 to 986 s each on 8 vCPUs (Intel Xeon).", "rev-vdW-DF2 relaxation, 2 runs (69 atoms): 320 to 5,268 s each on 8 vCPUs (AMD EPYC, Intel Xeon).", "rev-vdW-DF2 single point, 2 runs (69 atoms): 88 to 197 s each on 8 vCPUs (AMD EPYC, Intel Xeon).", "vdW-DF2 relaxation, 2 runs (69 atoms): 326 to 2,699 s each on 8 vCPUs (AMD EPYC).", "vdW-DF2 single point, 2 runs (69 atoms): 120 to 219 s each on 16 vCPUs (AMD EPYC, Intel Xeon)."]}